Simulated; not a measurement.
{"formula": "LiCa2InGe2", "space_group": "Pnma", "property": "elastic stiffness", "method": {"name": "r²SCAN, from the stresses under strains of about 1% with the atoms relaxed, at 0 K", "program": "dft", "known_error": "In our tests of r²SCAN on semiconductors and insulators without moments, the bulk modulus was typically 6% from the measured one (167 crystals), and the shear modulus 4%, mostly too high (57). The strained cells have tetrahedra with Blöchl's correction."}, "notes": ["The constants are the independent ones, in Voigt's notation, with x along a and y in the plane of a and b.", "The first three moduli are a polycrystal's, as Hill's means of Reuss's and Voigt's bounds, and they give the sound speeds and the Debye temperature. The hydrostatic bulk modulus is a single crystal's, in the limit of zero pressure. The minimum conductivity is Cahill's estimate of what vibrations alone would carry in the same solid fully disordered, at high temperature, and isn't the crystal's.", "An elastically stable crystal can still have unstable vibrations."], "caution": "The crystal's structure or ground state is in some doubt; see the notes after the results.", "values": {"bulk_modulus_GPa": 48.5, "shear_modulus_GPa": 42.3, "young_modulus_GPa": 98.3, "poisson_ratio": 0.16, "elastically_stable": true, "elastic_constants_GPa": {"C11": 86.4, "C12": 24.1, "C13": 20.9, "C22": 113, "C23": 23.4, "C33": 103, "C44": 44.1, "C55": 43.7, "C66": 46.6}, "density_g_per_cm3": 4.28, "hydrostatic_bulk_modulus_GPa": 48.2, "bulk_modulus_bounds_GPa": [48.2, 48.9], "shear_modulus_bounds_GPa": [42.1, 42.5], "universal_anisotropy_index": 0.07, "bulk_over_shear_modulus": 1.15, "young_moduli_along_x_y_z_GPa": [78.7, 103, 95.2], "linear_compressibilities_along_x_y_z_per_TPa": [8.37, 5.66, 6.71], "longitudinal_sound_speed_km_per_s": 4.95, "transverse_sound_speed_km_per_s": 3.14, "mean_sound_speed_km_per_s": 3.46, "debye_temperature_K": 365, "minimum_lattice_thermal_conductivity_W_per_m_K": 0.79}, "structure": {"cell": {"a": 7.234, "b": 4.423, "c": 16.834}, "sites": [["Li", "4c", 0.0132, 0.25, 0.0671], ["Ca", "4c", 0.0094, 0.25, 0.7797], ["Ca", "4c", 0.1571, 0.25, 0.5625], ["In", "4c", 0.1587, 0.25, 0.3464], ["Ge", "4c", 0.2289, 0.25, 0.9363], ["Ge", "4c", 0.2765, 0.25, 0.1861]], "relaxed_in": "r²SCAN", "starting_structure": "a measured one from the Crystallography Open Database"}, "ground_state": {"method": "r²SCAN", "program": "dft", "energy_above_hull_meV_per_atom": 0, "magnetic_order": "none"}, "notes_on_the_results": {"notes": ["The remaining notes are on the crystal's structure and ground state.", "In r²SCAN, a gap as narrow as this crystal's is often half the real one, or less."]}, "run_times": {"this_property": ["r²SCAN relaxation in a fixed cell for the elastic constants, 6 runs (24 atoms, 600 k-points, 4 steps): 1.8 to 2.6 min each on 16 vCPUs (AMD EPYC), summing to 13 min."]}}